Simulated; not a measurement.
{"series": "Responses to fields and strains: Fluorite oxides with 2 Y on cation sites and 1 anion vacancy, in a cell of 32 formula units, as a (111) film at +2% strain", "what_changes": "the host", "about": "These values are gathered from the members' own records, and the series may have further members that aren't given here. A pair of members is compared in the methods that have both. The methods disagree on it if two put it in opposite orders, each by more than any stated margin, and it's otherwise too close to tell if one is within that margin. Signs are counted likewise. A percentage is null where the mean size is within the margin. Agreement between methods doesn't show that they're right.", "quantities": [{"quantity": "the polar phase's static permittivity normal to the film", "methods_and_checks": ["DFT, for one domain at 0 K, from structures that the learned potential PET-MAD proposed. Each functional has its own relaxations. Against measurements, the static permittivity of stress-free cells in r²SCAN+rVV10 had errors of −31 to +145% (8 values) in HfO2 and its alloys and −11 to +27% (6 values) in ZrO2 and its alloys."], "members": [{"member": "Hf0.5Zr0.5O2", "r²SCAN+rVV10": 24.7, "r²SCAN": 25.7, "PBEsol": 26.3, "LDA": 25.0}, {"member": "HfO2", "r²SCAN+rVV10": 22.3, "r²SCAN": 23.2, "PBEsol": 23.8, "LDA": 22.7}, {"member": "ZrO2", "r²SCAN+rVV10": 28.1, "r²SCAN": 29.3, "PBEsol": 29.7, "LDA": 27.8}], "agreement": {"margin": 0.3, "all methods": {"on_each_member's_sign": {"agree": 3, "disagree": 0}, "on_each_pair's_order": {"agree": 3, "disagree": 0}}, "r²SCAN against r²SCAN+rVV10": {"on_each_member's_sign": {"agree": 3, "disagree": 0}, "on_each_pair's_order": {"agree": 3, "disagree": 0}, "mean_difference": 1.03, "mean_absolute_difference_as_percent_of_the_mean_size": 4.1, "mean_absolute_difference_in_changes_between_members_as_percent_of_their_mean_size": 5.2}, "PBEsol against r²SCAN+rVV10": {"on_each_member's_sign": {"agree": 3, "disagree": 0}, "on_each_pair's_order": {"agree": 3, "disagree": 0}, "mean_difference": 1.57, "mean_absolute_difference_as_percent_of_the_mean_size": 6.3, "mean_absolute_difference_in_changes_between_members_as_percent_of_their_mean_size": 1.7}, "LDA against r²SCAN+rVV10": {"on_each_member's_sign": {"agree": 3, "disagree": 0}, "on_each_pair's_order": {"agree": 3, "disagree": 0}, "mean_difference": 0.133, "mean_absolute_difference_as_percent_of_the_mean_size": 1.3, "mean_absolute_difference_in_changes_between_members_as_percent_of_their_mean_size": 12.1}}}, {"quantity": "the polar phase's e33, in C/m²", "methods_and_checks": ["DFT, for one domain at 0 K, from structures that the learned potential PET-MAD proposed. Each functional has its own relaxations. Signs are for an axis along the polarisation, as counted from the fluorite structure. This quantity wasn't checked against measurements in HfO2 or ZrO2."], "members": [{"member": "Hf0.5Zr0.5O2", "r²SCAN+rVV10": -1.33, "r²SCAN": -1.33, "PBEsol": -1.23, "LDA": -1.25}, {"member": "HfO2", "r²SCAN+rVV10": -1.38, "r²SCAN": -1.51, "PBEsol": -1.3, "LDA": -1.24}, {"member": "ZrO2", "r²SCAN+rVV10": -1.44, "r²SCAN": -1.43, "PBEsol": -1.32, "LDA": -1.34}], "agreement": {"margin": 0.015, "all methods": {"on_each_member's_sign": {"agree": 3, "disagree": 0}, "on_each_pair's_order": {"agree": 1, "disagree": 1, "too_close_to_tell": 1}}, "r²SCAN against r²SCAN+rVV10": {"on_each_member's_sign": {"agree": 3, "disagree": 0}, "on_each_pair's_order": {"agree": 2, "disagree": 1}, "mean_difference": -0.04, "mean_absolute_difference_as_percent_of_the_mean_size": 3.4, "mean_absolute_difference_in_changes_between_members_as_percent_of_their_mean_size": 127.3}, "PBEsol against r²SCAN+rVV10": {"on_each_member's_sign": {"agree": 3, "disagree": 0}, "on_each_pair's_order": {"agree": 3, "disagree": 0}, "mean_difference": 0.1, "mean_absolute_difference_as_percent_of_the_mean_size": 7.2, "mean_absolute_difference_in_changes_between_members_as_percent_of_their_mean_size": 36.4}, "LDA against r²SCAN+rVV10": {"on_each_member's_sign": {"agree": 3, "disagree": 0}, "on_each_pair's_order": {"agree": 2, "disagree": 0, "too_close_to_tell": 1}, "mean_difference": 0.107, "mean_absolute_difference_as_percent_of_the_mean_size": 7.7, "mean_absolute_difference_in_changes_between_members_as_percent_of_their_mean_size": 54.5}}}, {"quantity": "the polar phase's d33 with its plane clamped, in pm/V", "methods_and_checks": ["DFT, for one domain at 0 K, from structures that the learned potential PET-MAD proposed. Each functional has its own relaxations. Signs are for an axis along the polarisation, as counted from the fluorite structure. This quantity wasn't checked against measurements in HfO2 or ZrO2."], "members": [{"member": "Hf0.5Zr0.5O2", "r²SCAN+rVV10": 0.12, "r²SCAN": 0.11, "PBEsol": 0.64, "LDA": 1.13}, {"member": "HfO2", "r²SCAN+rVV10": -0.1, "r²SCAN": -0.29, "PBEsol": 0.28, "LDA": 0.71}, {"member": "ZrO2", "r²SCAN+rVV10": 0.95, "r²SCAN": 1.05, "PBEsol": 1.57, "LDA": 1.78}], "agreement": {"margin": 0.05, "all methods": {"on_each_member's_sign": {"agree": 2, "disagree": 1}, "on_each_pair's_order": {"agree": 3, "disagree": 0}}, "r²SCAN against r²SCAN+rVV10": {"on_each_member's_sign": {"agree": 3, "disagree": 0}, "on_each_pair's_order": {"agree": 3, "disagree": 0}, "mean_difference": -0.0333, "mean_absolute_difference_as_percent_of_the_mean_size": 25.6, "mean_absolute_difference_in_changes_between_members_as_percent_of_their_mean_size": 27.6}, "PBEsol against r²SCAN+rVV10": {"on_each_member's_sign": {"agree": 2, "disagree": 1}, "on_each_pair's_order": {"agree": 3, "disagree": 0}, "mean_difference": 0.507, "mean_absolute_difference_as_percent_of_the_mean_size": 129.9, "mean_absolute_difference_in_changes_between_members_as_percent_of_their_mean_size": 22.9}, "LDA against r²SCAN+rVV10": {"on_each_member's_sign": {"agree": 2, "disagree": 1}, "on_each_pair's_order": {"agree": 3, "disagree": 0}, "mean_difference": 0.883, "mean_absolute_difference_as_percent_of_the_mean_size": 226.5, "mean_absolute_difference_in_changes_between_members_as_percent_of_their_mean_size": 19.0}}}, {"quantity": "the tetragonal phase's static permittivity normal to the film, with its fourfold axis at about 55° to the film's normal", "methods_and_checks": ["DFT, for one domain at 0 K, from structures that the learned potential PET-MAD proposed. Each functional has its own relaxations. Against measurements, the static permittivity of stress-free cells in r²SCAN+rVV10 had errors of −31 to +145% (8 values) in HfO2 and its alloys and −11 to +27% (6 values) in ZrO2 and its alloys."], "members": [{"member": "Hf0.5Zr0.5O2", "note": "In every method the tetragonal cell has distorted with the cell's own period, and only 30 to 42% of the Hf and Zr that could have eight bonds keep them. That can halve its permittivity.", "r²SCAN+rVV10": 26.2, "r²SCAN": 29.0, "PBEsol": 28.0, "LDA": 24.6}, {"member": "HfO2", "note": "In every method the tetragonal cell has distorted with the cell's own period, and only 23 to 27% of the Hf and Zr that could have eight bonds keep them. That can halve its permittivity.", "r²SCAN+rVV10": 23.9, "r²SCAN": 25.2, "PBEsol": 25.1, "LDA": 23.3}, {"member": "ZrO2", "note": "In r²SCAN+rVV10, r²SCAN and PBEsol the tetragonal cell has distorted with the cell's own period, and only 34 to 57% of the Hf and Zr that could have eight bonds keep them. That can halve its permittivity. The other methods are in a less distorted form.", "r²SCAN+rVV10": 27.4, "r²SCAN": 41.3, "PBEsol": 29.0, "LDA": 27.0}], "agreement": {"margin": 0.3, "all methods": {"on_each_member's_sign": {"agree": 3, "disagree": 0}, "on_each_pair's_order": {"agree": 3, "disagree": 0}}, "r²SCAN against r²SCAN+rVV10": {"on_each_member's_sign": {"agree": 3, "disagree": 0}, "on_each_pair's_order": {"agree": 3, "disagree": 0}, "mean_difference": 6.0, "mean_absolute_difference_as_percent_of_the_mean_size": 23.2, "mean_absolute_difference_in_changes_between_members_as_percent_of_their_mean_size": 360.0}, "PBEsol against r²SCAN+rVV10": {"on_each_member's_sign": {"agree": 3, "disagree": 0}, "on_each_pair's_order": {"agree": 3, "disagree": 0}, "mean_difference": 1.53, "mean_absolute_difference_as_percent_of_the_mean_size": 5.9, "mean_absolute_difference_in_changes_between_members_as_percent_of_their_mean_size": 17.1}, "LDA against r²SCAN+rVV10": {"on_each_member's_sign": {"agree": 3, "disagree": 0}, "on_each_pair's_order": {"agree": 3, "disagree": 0}, "mean_difference": -0.867, "mean_absolute_difference_as_percent_of_the_mean_size": 3.4, "mean_absolute_difference_in_changes_between_members_as_percent_of_their_mean_size": 34.3}}}, {"quantity": "the monoclinic phase's static permittivity normal to the film, with its long axis (when stress-free) at about 55° to the film's normal, its twofold axis at about 55° to the film's normal and the normal within its obtuse angle", "methods_and_checks": ["DFT, for one domain at 0 K, from structures that the learned potential PET-MAD proposed. Each functional has its own relaxations. Against measurements, the static permittivity of stress-free cells in r²SCAN+rVV10 had errors of −31 to +145% (8 values) in HfO2 and its alloys and −11 to +27% (6 values) in ZrO2 and its alloys."], "members": [{"member": "Hf0.5Zr0.5O2", "r²SCAN+rVV10": 19.8, "r²SCAN": 20.1, "PBEsol": 20.6, "LDA": 19.5}, {"member": "HfO2", "r²SCAN+rVV10": 18.8, "r²SCAN": 19.1, "PBEsol": 19.6, "LDA": 18.7}, {"member": "ZrO2", "r²SCAN+rVV10": 21.3, "r²SCAN": 21.7, "PBEsol": 22.1, "LDA": 20.7}], "agreement": {"margin": 0.2, "all methods": {"on_each_member's_sign": {"agree": 3, "disagree": 0}, "on_each_pair's_order": {"agree": 3, "disagree": 0}}, "r²SCAN against r²SCAN+rVV10": {"on_each_member's_sign": {"agree": 3, "disagree": 0}, "on_each_pair's_order": {"agree": 3, "disagree": 0}, "mean_difference": 0.333, "mean_absolute_difference_as_percent_of_the_mean_size": 1.7, "mean_absolute_difference_in_changes_between_members_as_percent_of_their_mean_size": 4.0}, "PBEsol against r²SCAN+rVV10": {"on_each_member's_sign": {"agree": 3, "disagree": 0}, "on_each_pair's_order": {"agree": 3, "disagree": 0}, "mean_difference": 0.8, "mean_absolute_difference_as_percent_of_the_mean_size": 4.0, "mean_absolute_difference_in_changes_between_members_as_percent_of_their_mean_size": 0.0}, "LDA against r²SCAN+rVV10": {"on_each_member's_sign": {"agree": 3, "disagree": 0}, "on_each_pair's_order": {"agree": 3, "disagree": 0}, "mean_difference": -0.333, "mean_absolute_difference_as_percent_of_the_mean_size": 1.7, "mean_absolute_difference_in_changes_between_members_as_percent_of_their_mean_size": 20.0}}}]}